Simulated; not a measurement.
{"step": "[CH3][N]1[SiH]2[N]([CH3])[C]12[CH3]* → cyclo[C(CH3)(NCH3)N(CH3)SiH]*", "face": "Co(0001)", "about": "Part of a network of reactions for the thermal atomic layer deposition of Co on itself. The slab was cut from the crystal at rev-vdW-DF2's lattice (a = 2.478, c = 4.003 Å), and is 6.0 Å thick, with its lowest 50% of atoms held. It's a magnet in rev-vdW-DF2, with up to 1.7 μB on an atom, and the learned potentials that proposed its structures take no spin. In rev-vdW-DF2's tests of this slab with Cl, CO and an adatom, a finer k-mesh than the energies' moved an energy of adsorption by up to 0.02 eV (1.2%), a wider cell (where the site was the same) by 0.01 eV (0.7%), and more held layers by 0.02 eV (0.9%), where the percentages are of those energies' mean size. r²SCAN+rVV10 makes the clean slab a stronger magnet than rev-vdW-DF2 does (1.80 μB an atom against 1.67), and can stand apart on it: counted from CH₄ and H₂, it puts a C atom 0.67 eV higher, against at most 0.13 on the pure metals without spin.", "method": "Plane-wave PAW DFT in our DFT code. rev-vdW-DF2 made the structures and vibrations, from starts that learned potentials proposed, and r²SCAN+rVV10, optB88-vdW and RPBE are single points on those structures. optB88-vdW is close kin to rev-vdW-DF2, so their agreement shows little, and RPBE has no dispersion, so it binds large fragments too weakly. A star marks what is adsorbed. Each fragment is alone in its cell on a clean face, where a film that grows is crowded and rough. Energies are electronic, with no zero-point energy unless they say so. The slab is Co64, with its lowest 32 atoms held, in a cell of 0.85 nm² by 22.5 Å, with a dipole correction. Its k-mesh is 2×2 shifted for structures and 3×3 shifted for energies, which are extrapolated from a Gaussian smearing of 0.2 eV. Each energy had a search for lower electronic states. rev-vdW-DF2's also tested for a magnet, and the other methods have spin only where it found one. Wavenumbers are with the slab held still, so by the reduced mass the stretch of a bond to one of its atoms is too low, by up to about half where that atom is much the lighter. Reactants and products are each at their lowest found, and apart, from runs that aren't among those timed here. For a metal complex that any cycle doses, a whole silane, H2, O2, O3 and N2O, that is only among the forms in which it lands from the gas. Free molecules and solids were relaxed in rev-vdW-DF2 too, in cells and meshes of their own, and each method has one cutoff for them and the slab. Atoms count as bonded within 1.22 times the sum of their covalent radii plus 0.1 Å, and hollows of different stacking aren't told apart.", "search": "The learned potential PET-MAD began 36 scans and 80 guesses with the bonds half made, and refined the lowest, which it also tried at 24 other places. Another learned potential climbed from 32 copies of the lowest tops. A second search began from a low pose of [CH3][N]1[SiH]2[N]([CH3])[C]12[CH3]* that DFT had relaxed. DFT tried 1 of the lowest paths, and a lower one may exist. Moves between sites and conformers are taken to be faster than the step. One calculator jumped between all these structures, which is the likely cause of any warning on its trajectory's energy.", "known_errors": ["Against 15 barriers of small molecules on Ru, Rh, Ir and NiAl, derived from measurements (three are those of functionals that match molecular beams, one of them RPBE), the mean absolute error was 0.41 eV (46% of the mean size) in rev-vdW-DF2, 0.50 (55%) in r²SCAN+rVV10, 0.35 (39%) in optB88-vdW and 0.16 (18%) in RPBE. On average rev-vdW-DF2 put the 7 from the gas 0.56 eV (77%) too low, the 5 splittings on the surface 0.29 eV (31%) too low and the 3 recombinations 0.28 eV (22%) too high. In rev-vdW-DF2, 29 differences between them of over 0.2 eV (0.87 on average) were 58% off, and 86% had the right sign. So rev-vdW-DF2 missed our pass mark (0.2 eV and 25%, with differences under 50% off and 85% right in sign). RPBE met it. Trends between faces are barely tested. No measured case had a halogen, a precursor or a large ligand, or was on Mo or a silicide.", "A random 162 steps were searched again on PET-MAD alone, about three times as hard and from another seed. In rev-vdW-DF2 its top was over 0.1 eV lower (about 14% of a typical barrier) in 24, and that much higher in 11. Only 10 of the lower ones were converged saddles that lead to the products, and those were at most 0.5 eV lower.", "As a test of the program alone, VASP made r²SCAN+rVV10 single points on the same structures for 1099 steps of smaller fragments without spin. Its barriers differed from our DFT code's by a mean 0.004 eV (0.6% of their mean size), and by at most 0.03."], "outcome": "On the lowest proposed path DFT couldn't converge this step's saddle, so the barrier is only an estimate, which may be too high or too low. The top is no stationary point: DFT relaxed it with its reacting coordinates held where PET-MAD's path was highest, and with springs on any other bond within the adsorbate that was about to part. ", "reaction_energy_eV": {"rev-vdW-DF2": 0.91, "r²SCAN+rVV10": 1.07, "optB88-vdW": 0.98, "RPBE": 1.78, "range": "0.87 eV, 73% of their mean size (0.16 eV without RPBE)", "signs": "agree"}, "in_rev-vdW-DF2": {"apart": {"[CH3][N]1[SiH]2[N]([CH3])[C]12[CH3]*": "Si to 4 Co; H to 1 Co", "cyclo[C(CH3)(NCH3)N(CH3)SiH]*": "N to 2 Co; C to 1 Co; Si to 3 Co; H to 1 Co"}, "at_the_top": {"bonds_to_the_slab_Å": {"N5–Co(s)": [2.08], "Si6–Co(s)": [2.16, 2.69, 2.69], "N8–Co(s)": [2.12], "C13–Co(s)": [1.99]}, "own_bonds_Å": {"C1–N5": 1.47, "N5–Si6": 1.8, "Si6–H7": 1.5, "Si6–N8": 1.93, "N8–C9": 1.48, "N5–C13": 1.48, "Si6–C13": 2.32, "N8–C13": 1.48, "C13–C14": 1.51}, "bader_charge_e": -0.05, "bader_charges_e": {"C1": 0.33, "N5": -1.34, "Si6": 1.97, "N8": -1.22, "C9": 0.3, "C13": 0.41, "C14": 0.02}, "work_function_eV": {"clean": 5.21, "with_it": 3.77}, "d_band_centre_of_the_bonded_atoms_when_clean_eV": -1.39, "moment_of_the_cell_μB": {"clean": 106.89, "with_it": 104.79}, "largest_move_of_a_slab_atom_Å": 0.25, "wavenumbers_cm-1": "62i 75 84 148 158 193 221 233 252 266 296 304 316 336 372 421 514 584 620 628 674 736 787 987 1012 1065 1082 1087 1104 1115 1149 1193 1343 1383 1393 1411 1413 1429 1431 1437 1444 2078 2891 2904 2910 2974 2979 2985 3006 3009 3012"}}, "notes": ["Past the top further bonds part, to give SiHN(C(CH3)(NCH3))(CH3)*, so the path doesn't end at the equation's products, and any backward rate follows only from detailed balance."], "doubts": ["Some of these results are doubtful; see the notes after them."], "notes_on_the_results": {"doubts": ["On PET-MAD the molecule broke as it landed in 99 of 112 tries, so it probably also has a faster way to split than this one."]}, "run_times": ["a search for a fragment's poses with the learned potential PET-MAD (81 atoms): 1,669 s on 16 vCPUs (AMD EPYC).", "a search for a step's saddles with the learned potential PET-MAD, 2 runs (81 atoms): 2,464 to 2,514 s each on 16 vCPUs (Intel Xeon).", "rev-vdW-DF2 search for a saddle and its ends in our DFT code, with the learned potential PET-MAD choosing the steps, 2 runs (81 atoms): 1,898 to 3,978 s each on 16 vCPUs (AMD EPYC, Intel Xeon).", "rev-vdW-DF2 relaxation of a slab in our DFT code (64 atoms): 82 s on 16 vCPUs (Intel Xeon).", "rev-vdW-DF2 single point on a slab in our DFT code, with a search for lower electronic states, 3 runs (64 to 81 atoms): 138 to 294 s each on 16 vCPUs (Intel Xeon).", "r²SCAN+rVV10 single point on a slab in our DFT code, with a search for lower electronic states, 2 runs (64 to 81 atoms): 241 to 1,192 s each on 16 vCPUs (AMD EPYC, Intel Xeon).", "optB88-vdW single point on a slab in our DFT code, with a search for lower electronic states, 2 runs (64 to 81 atoms): 206 to 277 s each on 16 vCPUs (AMD EPYC, Intel Xeon).", "RPBE single point on a slab in our DFT code, with a search for lower electronic states, 2 runs (64 to 81 atoms): 124 to 424 s each on 16 vCPUs (AMD EPYC, Intel Xeon).", "searches for saddles and their ends with a learned potential, and not DFT (81 atoms): 16 s on one shared H100.", "rev-vdW-DF2 force constants of an adsorbate by finite differences in our DFT code, 3 runs (81 atoms): 541 to 887 s each on 16 vCPUs (AMD EPYC)."]}